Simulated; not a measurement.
{"formula": "C13H10BrN3", "space_group": "P2_1", "property": "band gap", "method": {"name": "HSE06, without phonons or spin–orbit coupling, but for the values that name the coupling", "program": "dft", "known_error": ""}, "notes": ["Coordinates of k are in the reciprocal axes of the conventional cell."], "values": {"band_gap_eV": 3.21, "gap_type": "indirect", "valence_top_at": "zone-boundary point k = (0, 0, 0.5)", "conduction_bottom_at": "zone-boundary point k = (0.5, 0, −0.5)", "least_direct_gap_eV": 3.43, "least_direct_gap_at": "Γ", "band_gap_with_spin_orbit_eV": 3.21}, "structure": {"cell": {"a": 3.737, "b": 10.673, "c": 13.642, "beta": 96.97}, "sites": [["C", "2a", 0.0438, 0, 0.1402], ["C", "2a", 0.1011, 0.8807, 0.7175], ["C", "2a", 0.1257, 0.9721, 0.7905], ["C", "2a", 0.1326, 0.3965, 0.9045], ["C", "2a", 0.1545, 0.9637, 0.2376], ["C", "2a", 0.1918, 0.9117, 0.6248], ["C", "2a", 0.2328, 0.0939, 0.77], ["C", "2a", 0.2574, 0.1881, 0.8486], ["C", "2a", 0.3071, 0.0313, 0.6037], ["C", "2a", 0.3234, 0.1228, 0.6761], ["C", "2a", 0.3555, 0.039, 0.3177], ["C", "2a", 0.4132, 0.1659, 0.944], ["C", "2a", 0.4233, 0.2618, 0.0147], ["H", "2a", 0.0052, 0.7875, 0.732], ["H", "2a", 0.0487, 0.9499, 0.8627], ["H", "2a", 0.0925, 0.0875, 0.1048], ["H", "2a", 0.1708, 0.0835, 0.3636], ["H", "2a", 0.3827, 0.0531, 0.5315], ["H", "2a", 0.4153, 0.216, 0.6607], ["H", "2a", 0.54, 0.9796, 0.3654], ["H", "2a", 0.49, 0.6131, 0.7128], ["H", "2a", 0.4489, 0.7449, 0.9105], ["H", "2a", 0.4714, 0.5744, 0.0378], ["N", "2a", 0.0556, 0.8458, 0.2562], ["N", "2a", 0.1204, 0.3052, 0.8299], ["N", "2a", 0.2857, 0.3746, 0.9969], ["Br", "2a", 0.1471, 0.7908, 0.5221]], "relaxed_in": "r²SCAN+rVV10", "starting_structure": "a measured one from the Crystallography Open Database"}, "ground_state": {"method": "r²SCAN+rVV10", "program": "dft", "energy_above_hull_meV_per_atom": 281, "band_gap_eV": 2.53, "magnetic_order": "none"}, "notes_on_the_results": {"notes": ["Spin–orbit coupling doesn't change the gap in r²SCAN on this structure, and so is taken not to change HSE06's.", "The remaining notes are on the crystal's structure and ground state.", "Its volume ends 7% smaller than in the measured structure from which it began. The calculation leaves out thermal and zero-point expansion."]}, "run_times": {"this_property": ["HSE06 single point with band energies (54 atoms, 24 k-points, bands at 4 k-points): 40 s on 32 vCPUs (Intel Xeon).", "r²SCAN single point, 2 runs (54 atoms): 7 s (24 k-points) and 28 s (90 k-points) on 16 vCPUs.", "r²SCAN single point with band energies, 2 runs (54 atoms, 24 k-points): 20 s (bands at 36 k-points) and 22 s (bands at 64 k-points) on 16 vCPUs (AMD EPYC).", "r²SCAN+SOC single point with band energies (54 atoms, 24 k-points, with a search for the band edges over many further k-points): 83 s on 16 vCPUs (AMD EPYC).", "Together these used 64 vCPU-minutes.", "Of these, the runs added for a study of the band edges with spin–orbit coupling (methods run: r²SCAN, r²SCAN+SOC) used 43 vCPU-minutes.", "A calculation may also rest on runs that weren't added for it."]}}